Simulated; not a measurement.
{"formula": "Tl2Sr(SeO3)2", "space_group": "C2/m", "property": "effective masses", "method": {"name": "r²SCAN+rVV10 without spin–orbit coupling or phonons, as the bare bands' conductivity masses, averaged over each edge's carriers at 300 K", "program": "The DFT code and BoltzTraP2 26.3.1", "known_error": "In our tests against HSE06 with spin–orbit coupling, r²SCAN's mean masses were 8% off for the electrons of 12 semiconductors and 13% off for the holes of nine, which were mostly too light."}, "notes": ["The layers lie in the ab plane.", "A carrier's mass is the harmonic mean over directions.", "The distance to the next band is the least at one k-point, among the states within 0.1 eV of the edge.", "Spin–orbit coupling on its heavy atoms can change the masses markedly.", "Coordinates of k are in the reciprocal axes of the conventional cell.", "The remaining notes are on the crystal's structure and ground state.", "The gap in r²SCAN+rVV10 is typically 20 to 30% too narrow, by our tests.", "With spin–orbit coupling a gap in r²SCAN+rVV10 is usually too narrow, so it needn't be nearer the real one than the gap without."], "caution": "The crystal's structure or ground state is in some doubt; see the notes after the results.", "values": {"electron_mass_mₑ": 0.69, "electron_masses_by_direction_mₑ": {"along b": 0.5, "at 6° from a": 0.65, "at 6° from the normal to the ab plane": 1.2}, "electron_mass_within_layers_mₑ": 0.57, "electron_density_of_states_mass_mₑ": 0.72, "effective_density_of_conduction_states_at_300_K_per_cm3": 1.5e+19, "conduction_bottom_at": "zone-boundary point k = (1, 0, −0.5)", "distance_to_the_next_conduction_band_eV": 1.12, "hole_mass_mₑ": 1.5, "hole_masses_by_direction_mₑ": {"at 3° from the normal to the ab plane": 0.77, "along b": 2.0, "at 3° from a": 4.6}, "hole_mass_within_layers_mₑ": 2.8, "hole_density_of_states_mass_mₑ": 2.2, "effective_density_of_valence_states_at_300_K_per_cm3": 8e+19, "valence_top_at": "zone-boundary point k = (1, 0, 0)", "distance_to_the_next_valence_band_eV": 0.28}, "structure": {"cell": {"a": 9.6, "b": 6.236, "c": 7.277, "beta": 111.92}, "sites": [["Tl", "4i", 0.2145, 0, 0.6533], ["Sr", "2a", 0, 0, 0], ["Se", "4i", 0.4148, 0, 0.2562], ["O", "4i", 0.2706, 0, 0.0349], ["O", "8j", 0.0248, 0.2887, 0.2475]], "relaxed_in": "r²SCAN+rVV10", "starting_structure": "a calculated one from the Alexandria database"}, "ground_state": {"method": "r²SCAN+rVV10", "program": "dft", "energy_above_hull_meV_per_atom": 55, "magnetic_order": "none"}, "notes_on_the_results": {"notes": ["The remaining notes are on the crystal's structure and ground state.", "The crystal's relaxation moved far from the starting structure."]}, "run_times": {"this_property": ["r²SCAN+rVV10 single point with band energies, 5 runs (11 atoms, 48 k-points): from 7 s (bands at 72 k-points) to 18 s (bands at 320 k-points) on 16 vCPUs (Intel Xeon), summing to 63 s.", "BoltzTraP2, band interpolation and Boltzmann transport (11 atoms, 3 bands, 573 irreducible k-points): 5 s on 4 vCPUs (AMD EPYC).", "Together these used 17 vCPU-minutes."]}}